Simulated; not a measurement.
{"formula": "Rb2KCoF6", "space_group": "C2/m", "property": "refractive index and optical absorption", "method": {"name": "r²SCAN+U by independent particles, moved to HSE06's gap, without excitons, local fields, phonons or spin–orbit coupling", "program": "dft", "known_error": "We have no test on magnets, and in our tests on 54 other crystals with direct gaps over 1.2 eV, it missed the refractive index measured below the gap by 3% on average."}, "notes": ["In a magnet one shift for all transitions is crude, and those within an ion's own shell, which colour many such crystals, are missing.", "The onsets share the error of HSE06's gap. In our tests on 44 magnetic insulators of 3d metals, HSE06 missed the measured gap, mostly an edge of absorption, by 0.7 eV on average, and was usually too wide.", "The remaining notes are on the crystal's structure and ground state.", "In our tests on five chlorides and bromides, the gap in r²SCAN with a U was up to 1.5 eV too narrow. We have tested no fluoride, whose gap may be several eV too narrow.", "r²SCAN+U can choose the wrong magnetic order, or give one to a crystal that really has none.", "With a U, an order of the d orbitals can distort a crystal far more than it really does."], "caution": "Some of these results are doubtful; see the notes after them.", "structure": {"cell": {"a": 10.757, "b": 6.196, "c": 6.255, "beta": 124.67}, "sites": [["Rb", "4i", 0.2477, 0, 0.7454], ["K", "2a", 0, 0, 0], ["Co", "2d", 0, 0.5, 0.5], ["F", "4i", 0.2831, 0, 0.2382], ["F", "8j", 0.0243, 0.2792, 0.3137]], "relaxed_in": "r²SCAN+U (U = 2.3 eV on Co)", "starting_structure": "a calculated one from the Materials Project"}, "values": {"refractive_index_at_long_wavelengths": 1.48, "electronic_permittivity": 2.18, "refractive_index_at_589_nm": 1.49, "refractive_index_at_589_nm_by_polarisation": {"nearly perpendicular to the bc plane": 1.48, "along b": 1.49, "at 9° from c": 1.5}, "birefringence_at_long_wavelengths": 0.015, "birefringence_at_589_nm": 0.017, "abbe_number": 48, "onset_of_direct_absorption_at_1_per_μm_eV": 4.29, "onset_above_band_gap_eV": 0.1, "onset_of_direct_absorption_at_10_per_μm_eV": 5.5, "direct_absorption_at_589_nm_per_μm": 0, "efficiency_of_an_ideal_solar_cell_0.5_μm_thick_by_direct_absorption_percent": 0.0}, "ground_state": {"method": "r²SCAN+U", "program": "dft", "energy_above_hull_meV_per_atom": 0, "magnetic_order": "antiferromagnetic"}, "notes_on_the_results": {"notes": ["Every transition is moved up by 1.60 eV, which makes the least direct gap 4.20 eV, as in HSE06. That is also its band gap.", "The transition across r²SCAN+U's least direct gap is forbidden or nearly so: its Kane energy 2|p|²/m is under 0.01 eV. No transition at that point up to 3.0 eV higher has a mean Kane energy of 1 eV.", "Some polarisation reaches 1 per μm at 4.26 eV, but from 4.45 to 5.17 eV none does, and only at 5.36 eV do they all. The first polarisation lies nearly perpendicular to the bc plane and the last along b, 90° apart. In between, the strongest absorption falls back to 0.00 per μm, at 4.81 eV.", "Up to 11 eV, the mean ε₂, smoothed, has peaks of 2.0 at 5.6 eV, 0.97 at 6.7 eV, 2.3 at 8.0 eV and 1.0 at 9.1 eV.", "A weaker band lies below the main absorption, and the onset at 1 per μm may be either's.", "The remaining notes are on the crystal's structure and ground state.", "The crystal's relaxation began in space group Fm-3m with 10 atoms in the primitive cell, and didn't keep that symmetry.", "Against the structure on which the magnetic orders were first compared, the lowest one's relaxation strains the crystal by up to 1.1% and shifts atoms by up to 0.28 Å."]}, "run_times": {"this_property": ["HSE06 single point with band energies (20 atoms, 24 k-points, bands at 3 k-points, spin-polarised): 55 s on 16 vCPUs (AMD EPYC).", "r²SCAN+U single point with independent-particle optics, 2 runs (20 atoms, 108 k-points, spin-polarised): 29 s (1 k-point for the optics, 45 empty bands) and 12 min (79 empty bands) on 16 vCPUs (AMD EPYC).", "Together these used 3.6 vCPU-hours."]}}